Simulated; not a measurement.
{"formula": "Rb2RhF5", "space_group": "P4/mmm", "property": "refractive index and optical absorption", "method": {"name": "r²SCAN by independent particles, moved to HSE06's gap, without excitons, local fields, phonons or spin–orbit coupling", "program": "dft"}, "notes": ["If this gap lies between the filled and the empty d levels of Rh, excitations within that shell can absorb light far below it.", "The onsets share the error of HSE06's gap. In our tests on 13 compounds of Ru, Rh or Os without moments, to which it gave under 2.3 eV, HSE06's gap was always wider than the measured one, by 0.35 eV on average."], "caution": "Some of these results are doubtful; see the notes after them.", "values": {"refractive_index_at_long_wavelengths": 1.5, "electronic_permittivity": 2.25, "refractive_index_at_589_nm": 1.51, "refractive_index_at_589_nm_by_polarisation": {"across c": 1.53, "along c": 1.48}, "birefringence_at_long_wavelengths": 0.042, "birefringence_at_589_nm": 0.047, "abbe_number": 49, "onset_of_direct_absorption_at_1_per_μm_eV": 5.74, "onset_above_band_gap_eV": 3.07, "onset_of_direct_absorption_at_10_per_μm_eV": 6.48, "direct_absorption_at_589_nm_per_μm": 0, "efficiency_of_an_ideal_solar_cell_0.5_μm_thick_by_direct_absorption_percent": 0.8}, "structure": {"cell": {"a": 6.195, "c": 3.982}, "sites": [["Rb", "2e", 0, 0.5, 0.5], ["Rh", "1a", 0, 0, 0], ["F", "1b", 0, 0, 0.5], ["F", "4j", 0.2254, 0.2254, 0]], "relaxed_in": "r²SCAN", "starting_structure": "a calculated one from the Alexandria database"}, "ground_state": {"method": "r²SCAN", "program": "dft", "energy_above_hull_meV_per_atom": 27, "magnetic_order": "none"}, "notes_on_the_results": {"notes": ["The shift to HSE06's gap, of 1.84 eV, is probably set by d or f levels. It would then be false for the other transitions, and this spectrum far from the real one.", "Every transition is moved up by 1.84 eV, which makes the least direct gap 2.76 eV, as in HSE06. The band gap in HSE06 is 2.67 eV, and without phonons nothing is absorbed between the two.", "The transition across r²SCAN's least direct gap, at M, is forbidden or nearly so: its Kane energy 2|p|²/m is under 0.01 eV. No transition at that point up to 3.0 eV higher has a mean Kane energy of 1 eV.", "Direct absorption that is under 1 per μm, but can still matter in a thick piece, begins at the least direct gap of 2.76 eV.", "Some polarisation reaches 1 per μm at 5.73 eV, and at 5.87 eV all of them do, a spread of 0.14 eV. By axis, it is first reached at 5.73 eV across c and 5.87 eV along c.", "Up to 10 eV, the mean ε₂, smoothed by 0.1 eV, has peaks of 0.40 at 6.1 eV, 0.45 at 6.6 eV, 2.4 at 8.1 eV and 5.3 at 8.9 eV.", "Sunlight (AM1.5G) offers 4.3 mA/cm² above the band gap of 2.67 eV, of which a film 500 nm thick on a mirror, with no reflection at its front, absorbs 0.4 by direct transitions. With only the radiative loss of a perfect absorber with that gap, a film's efficiency would be 0.8%. That is as uncertain as the absorption near the edge.", "The shift exceeds the gap that it corrects, so the strength of the absorption near the edge is uncertain.", "Spin–orbit coupling, which is left out, narrows the band gap by 0.07 eV, and may move the onsets by as much. The Abbe number would be lower, with the edge so near to blue light.", "The remaining notes are on the crystal's structure and ground state.", "The crystal lies 27 meV per atom above another structure of this formula, one built by analogy with a form of Rb₂FeF₅, in space group P2_12_12_1.", "In our tests on compounds of Rh, Ir, Pd, Pt or Au with oxygen or a halogen, so narrow a gap in r²SCAN was typically 45 to 65% narrower than HSE06's, which may itself be too wide."], "on_the_method": {"known_error": "In our test on pyrite, in which so large a shift was set by d levels, this method put the edge of absorption over 1 eV too high."}}, "run_times": {"this_property": ["HSE06 single point with band energies (8 atoms, 108 k-points, bands at 4 k-points): 8 s on 16 vCPUs (AMD EPYC).", "r²SCAN single point with independent-particle optics (8 atoms, 192 k-points, 96-point k-mesh for the optics, 71 bands, k·p interpolation between the k-points): 5.0 min on 4 vCPUs (AMD EPYC).", "r²SCAN single point with independent-particle optics (8 atoms, 192 k-points, 1 k-point for the optics, 17 empty bands): 11 s on 4 vCPUs (AMD EPYC).", "Together these used 23 vCPU-minutes."]}}